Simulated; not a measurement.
{"formula": "GdRhO3", "space_group": "Pnma", "property": "refractive index and optical absorption", "method": {"name": "r²SCAN by independent particles, moved to HSE06's gap, without excitons, local fields, phonons or spin–orbit coupling", "program": "dft", "known_error": "In our test on pyrite, in which so large a shift was set by d levels, this method put the edge of absorption over 1 eV too high."}, "notes": ["The onsets share the error of HSE06's gap. In our tests on 13 compounds of Ru, Rh or Os without moments, to which it gave under 2.3 eV, HSE06's gap was always wider than the measured one, by 0.35 eV on average.", "The remaining notes are on the crystal's structure and ground state.", "r²SCAN can choose the wrong magnetic order, or give one to a crystal that really has none."], "caution": "Some of these results are doubtful; see the notes after them.", "values": {"refractive_index_at_long_wavelengths": 2.64, "electronic_permittivity": 6.96, "refractive_index_at_589_nm": 2.87, "refractive_index_at_589_nm_by_polarisation": {"along a": 2.97, "along b": 2.78, "along c": 2.86}, "birefringence_at_long_wavelengths": 0.129, "birefringence_at_589_nm": 0.188, "abbe_number": null, "onset_of_direct_absorption_at_1_per_μm_eV": 2.72, "onset_above_band_gap_eV": 0.24, "onset_of_direct_absorption_at_10_per_μm_eV": 3.0, "direct_absorption_at_589_nm_per_μm": 0, "efficiency_of_an_ideal_solar_cell_0.5_μm_thick_by_direct_absorption_percent": 8.2}, "structure": {"cell": {"a": 5.788, "b": 7.657, "c": 5.274}, "sites": [["Gd", "4c", 0.0814, 0.25, 0.4719], ["Rh", "4a", 0, 0, 0], ["O", "4c", 0.4556, 0.25, 0.624], ["O", "8d", 0.1925, 0.5581, 0.6797]], "relaxed_in": "r²SCAN", "starting_structure": "a calculated one from the Open Quantum Materials Database"}, "ground_state": {"method": "r²SCAN", "program": "dft", "energy_above_hull_meV_per_atom": 0, "magnetic_order": "antiferromagnetic", "kind_of_order_is_decided_in_this_method": false}, "notes_on_the_results": {"notes": ["The shift to HSE06's gap, of 1.40 eV, is probably set by d or f levels. It would then be false for the other transitions, and this spectrum far from the real one.", "Every transition is moved up by 1.40 eV, which makes the least direct gap 2.49 eV, as in HSE06. That is also its band gap.", "The transition across r²SCAN's least direct gap, at Γ, is forbidden or nearly so: its Kane energy 2|p|²/m is under 0.01 eV. No transition at that point up to 3.0 eV higher has a mean Kane energy of 1 eV.", "The polarisations' onsets lie close together: their spread, from where one reaches 1 per μm to where all do, is 0.08 eV.", "Up to 9 eV, the mean ε₂, smoothed by 0.1 eV, has peaks of 11 at 3.5 eV and 6.1 at 7.4 eV.", "The mean index rises by 0.2784 from 656 to 486 nm, for an Abbe number of 6.7, which doesn't count, since the crystal absorbs at or near those wavelengths.", "Sunlight (AM1.5G) offers 6.4 mA/cm² above the band gap of 2.49 eV, of which a film 500 nm thick on a mirror, with no reflection at its front, absorbs 4.1. With only the radiative loss of a perfect absorber with that gap, a film's efficiency would be 8.2%. That is as uncertain as the absorption near the edge.", "The shift exceeds the gap that it corrects, so the strength of the absorption near the edge is uncertain. Where that absorption is strong, the index is uncertain too, even at long wavelengths. In a magnet one shift for all transitions is crude, and those within an ion's own shell, which colour many such crystals, are missing. r²SCAN misplaces the f levels of Gd, so the transitions from or to them are unreliable.", "The remaining notes are on the crystal's structure and ground state.", "The magnetic order is undecided, since the lowest states are too close to rank with confidence.", "At its size, the gap in r²SCAN is typically 20 to 40% too narrow, by our tests, and can be under half the real one."]}, "run_times": {"this_property": ["HSE06 single point with band energies (20 atoms, 36 k-points, bands at 6 k-points, spin-polarised): 57 s on 16 vCPUs (Intel Xeon).", "r²SCAN single point with independent-particle optics (20 atoms, 180 k-points, 90-point k-mesh for the optics, 228 bands, k·p interpolation between the k-points, spin-polarised): 93 s on 16 vCPUs (Intel Xeon).", "r²SCAN single point with independent-particle optics (20 atoms, 180 k-points, 1 k-point for the optics, 94 empty bands, spin-polarised): 99 s on 16 vCPUs (Intel Xeon).", "Together these used 66 vCPU-minutes."]}}